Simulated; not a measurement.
{"formula": "AgMgGaF6", "space_group": "P-31c", "property": "electric field gradients and quadrupole couplings", "method": {"name": "r²SCAN", "program": "dft", "known_error": "In our tests on 74 crystals, 83 quadrupole couplings of various elements lay typically 10% from the measured ones, and within 25% four times in five, though small ones can be far off."}, "notes": ["The gradients are for atoms at rest. Vzz is the tensor's principal value of largest size. A coupling is the size of eQVzz/h, for the isotope's tabulated quadrupole moment Q (Stone, IAEA, INDC(NDS)-0833, 2021).", "The remaining notes are on the crystal's structure and ground state.", "r²SCAN puts Cu's and Ag's filled d levels too high, so such a compound's gap is typically 1 to 2 eV too narrow, and can close."], "values": {"sites": {"Ag": {"Vzz_1e21_V_per_m2": -1.45, "asymmetry": 0.0}, "Mg": {"Vzz_1e21_V_per_m2": 0.64, "asymmetry": 0.0, "isotope": "25Mg", "quadrupole_coupling_size_MHz": 3.06, "highest_NQR_line_MHz": 0.919}, "Ga": {"Vzz_1e21_V_per_m2": 1.36, "asymmetry": 0.0, "Vzz_axis": "along c", "isotope": "69Ga", "quadrupole_coupling_size_MHz": 5.64, "highest_NQR_line_MHz": 2.82}, "F": {"Vzz_1e21_V_per_m2": 7.75, "asymmetry": 0.68}}}, "structure": {"cell": {"a": 5.202, "c": 10.284}, "sites": [["Ag", "2b", 0, 0, 0], ["Mg", "2c", "1/3", "2/3", 0.25], ["Ga", "2d", "2/3", "1/3", 0.25], ["F", "12i", 0.0132, 0.3806, 0.6482]], "relaxed_in": "r²SCAN", "starting_structure": "a calculated one from the Alexandria database"}, "ground_state": {"method": "r²SCAN", "program": "dft", "energy_above_hull_meV_per_atom": 28, "magnetic_order": "none"}, "notes_on_the_results": {"notes": ["By Löwdin's projections, Ga's p orbital along the axis of Vzz holds 0.35 electrons, and the two across it 0.38 each on average. These counts move charge from anions to cations, so they compare only between sites with like neighbours, and to about 0.03 electron. In our tests an imbalance of under 0.2 electron followed the gradient poorly."]}, "run_times": {"this_property": ["r²SCAN single point with electric field gradients (18 atoms, 196 k-points): 14 s on 4 vCPUs (AMD EPYC).", "r²SCAN single point (18 atoms, 196 k-points): 19 s on 4 vCPUs (AMD EPYC).", "Together these used 2.2 vCPU-minutes."]}}